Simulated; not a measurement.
{"formula": "CaZrGe2O7", "space_group": "C2", "property": "Raman spectrum", "method": {"name": "harmonic modes at Γ, from force constants, Born charges and Raman tensors by perturbation theory in r²SCAN, with Placzek's formula for a powder's areas at 532 nm and 300 K, off resonance", "program": "The DFT code, with our own scripts for the modes, their symmetries and their areas", "known_error": "In our tests on 40 insulators, half of 110 measured Raman lines were met within 1.4%, and nine in ten within 7%; the line of largest area was the one that is measured strongest in 8 of 10 crystals (whose spectra we took from memory), and no efficiency was set against a measured one."}, "notes": ["Strongest means of largest area. Widths aren't calculated, and a narrow line may stand taller.", "Only a few kinds of bond are examined in naming a mode's motion, so it may also stretch others.", "Stability away from Γ wasn't calculated.", "The remaining notes are on the crystal's structure and ground state.", "The gap in r²SCAN is typically 20 to 30% too narrow, by our tests."], "caution": "Some of these results are doubtful; see the notes after them.", "structure": {"cell": {"a": 7.001, "b": 8.818, "c": 4.885, "beta": 101.56}, "sites": [["Ca", "2a", 0, 0, 0], ["Zr", "2a", 0, 0.6059, 0], ["Ge", "4c", 0.22, 0.283, 0.4196], ["O", "2b", 0, 0.2141, 0.5], ["O", "4c", 0.1106, 0.7922, 0.2686], ["O", "4c", 0.1903, 0.452, 0.2293], ["O", "4c", 0.2313, 0.6352, 0.7955]], "relaxed_in": "r²SCAN", "starting_structure": "a calculated one from the Open Quantum Materials Database"}, "values": {"lines_allowed_by_symmetry": 30, "strongest_line_cm-1": 532, "strongest_line_percent_of_area": 15, "strongest_line_efficiency_1e-9_per_cm_per_sr": 47, "total_efficiency_1e-9_per_cm_per_sr": 320, "lines": [{"frequency_cm-1": 50, "symmetry": "B", "area_percent_of_strongest": 49, "kinetic_energy_and_motion": "Ca 70%, O 21%"}, {"frequency_cm-1": 116, "symmetry": "B", "area_percent_of_strongest": 4, "kinetic_energy_and_motion": "O 52%, Ge 30%"}, {"frequency_cm-1": 130, "symmetry": "A", "area_percent_of_strongest": 22, "kinetic_energy_and_motion": "O 71%, Ge 24%; bends Ge₂O₇ groups"}, {"frequency_cm-1": 162, "symmetry": "B", "area_percent_of_strongest": 8, "kinetic_energy_and_motion": "O 67%, Ge 18%"}, {"frequency_cm-1": 164, "symmetry": "A", "area_percent_of_strongest": 23, "kinetic_energy_and_motion": "O 41%, Ge 33%, Ca 20%; turns Ge₂O₇ groups"}, {"frequency_cm-1": 187, "symmetry": "B", "area_percent_of_strongest": 13, "kinetic_energy_and_motion": "O 44%, Ca 39%"}, {"frequency_cm-1": 200, "symmetry": "A", "area_percent_of_strongest": 19, "kinetic_energy_and_motion": "O 66%, Zr 20%; bends Ge₂O₇ groups"}, {"frequency_cm-1": 209, "symmetry": "B", "area_percent_of_strongest": 5, "kinetic_energy_and_motion": "Zr 32%, O 30%, Ge 30%"}, {"frequency_cm-1": 247, "symmetry": "B", "area_percent_of_strongest": 5, "kinetic_energy_and_motion": "O 65%, Zr 25%"}, {"frequency_cm-1": 262, "symmetry": "A", "area_percent_of_strongest": 8, "kinetic_energy_and_motion": "O 45%, Ca 28%, Ge 24%"}, {"frequency_cm-1": 270, "symmetry": "B", "area_percent_of_strongest": 8, "kinetic_energy_and_motion": "O 77%, Ge 20%; bends Ge₂O₇ groups"}, {"frequency_cm-1": 302, "symmetry": "A", "area_percent_of_strongest": 14, "kinetic_energy_and_motion": "O 49%, Zr 27%"}, {"frequency_cm-1": 309, "symmetry": "B", "area_percent_of_strongest": 4, "kinetic_energy_and_motion": "O 85%; bends Ge₂O₇ groups"}, {"frequency_cm-1": 316, "symmetry": "A", "area_percent_of_strongest": 5, "kinetic_energy_and_motion": "O 57%, Ge 25%, Ca 17%; bends Ge₂O₇ groups"}, {"frequency_cm-1": 342, "symmetry": "A", "area_percent_of_strongest": 8, "kinetic_energy_and_motion": "O 67%, Ge 23%; bends Ge₂O₇ groups"}, {"frequency_cm-1": 346, "symmetry": "B", "area_percent_of_strongest": 8, "kinetic_energy_and_motion": "Ca 32%, Ge 30%, O 23%"}, {"frequency_cm-1": 361, "symmetry": "B", "area_percent_of_strongest": 14, "kinetic_energy_and_motion": "O 55%, Zr 20%, Ge 18%; stretches Zr–O"}, {"frequency_cm-1": 382, "symmetry": "A", "area_percent_of_strongest": 32, "kinetic_energy_and_motion": "O 56%, Ge 30%; bends Ge₂O₇ groups"}, {"frequency_cm-1": 403, "symmetry": "A", "area_percent_of_strongest": 61, "kinetic_energy_and_motion": "O 90%; bends Ge₂O₇ groups"}, {"frequency_cm-1": 412, "symmetry": "B", "area_percent_of_strongest": 48, "kinetic_energy_and_motion": "O 83%; bends Ge₂O₇ groups"}, {"frequency_cm-1": 467, "symmetry": "A", "area_percent_of_strongest": 5, "kinetic_energy_and_motion": "O 61%, Ge 38%"}, {"frequency_cm-1": 491, "symmetry": "B", "area_percent_of_strongest": 7, "kinetic_energy_and_motion": "O 81%; bends Ge₂O₇ groups"}, {"frequency_cm-1": 532, "symmetry": "A", "area_percent_of_strongest": 100, "kinetic_energy_and_motion": "O 97%; bends Ge₂O₇ groups"}, {"frequency_cm-1": 728, "symmetry": "B", "area_percent_of_strongest": 15, "kinetic_energy_and_motion": "O 84%, Ge 15%; stretches Ge–O antisymmetrically"}, {"frequency_cm-1": 737, "symmetry": "A", "area_percent_of_strongest": 23, "kinetic_energy_and_motion": "O 88%; stretches Ge–O antisymmetrically"}, {"frequency_cm-1": 747, "symmetry": "B", "area_percent_of_strongest": 15, "kinetic_energy_and_motion": "O 87%; stretches Ge–O antisymmetrically"}, {"frequency_cm-1": 778, "symmetry": "B", "area_percent_of_strongest": 74, "kinetic_energy_and_motion": "O 92%; stretches Ge–O"}, {"frequency_cm-1": 784, "symmetry": "A", "area_percent_of_strongest": 36, "kinetic_energy_and_motion": "O 86%; stretches Ge–O antisymmetrically"}, {"frequency_cm-1": 867, "symmetry": "A", "area_percent_of_strongest": 53, "kinetic_energy_and_motion": "O 97%; stretches Ge–O symmetrically"}, {"frequency_cm-1": 896, "symmetry": "B", "area_percent_of_strongest": 2, "kinetic_energy_and_motion": "O 97%; stretches Ge–O antisymmetrically"}], "optical_modes_by_where_symmetry_allows_them": {"Raman and infrared": "14A + 16B"}, "mean_electronic_permittivity": 3.42}, "ground_state": {"method": "r²SCAN", "program": "dft", "energy_above_hull_meV_per_atom": 5, "magnetic_order": "none"}, "notes_on_the_results": {"notes": ["The line at 778 cm⁻¹ is 74% as strong as the strongest, so the calculation's error could make them change places.", "In the vibration at 532 cm⁻¹, with the largest move of an atom taken as 0.1 Å, the first-order changes of length include +0.01 to +0.02 Å for Ge–O (1.73 to 1.77 Å long, and changing most at 1.77), −0.01 to +0.07 Å for Zr–O (2.07 to 2.15 Å long, and changing most at 2.08) and −0.09 to −0.02 Å for Ca–O (2.28 to 2.67 Å long, and changing most at 2.28).", "For the three strongest lines, the sites with at least 15% of the kinetic energy are: O4 (70%) and O2 (17%) in the A line at 532 cm⁻¹; O3 (60%) and O2 (24%) in the B line at 778 cm⁻¹; O1 (33%), O2 (24%), O3 (17%) and O4 (16%) in the A line at 403 cm⁻¹. An element's sites are numbered in the structure's order.", "Polar modes are given at their transverse frequencies, with only the Raman area that is scattered within about 15 cm⁻¹ of those. Their longitudinal and oblique waves scatter at other frequencies, up to 924 cm⁻¹, and are left out of the lines, the total and the shares."]}, "run_times": {"this_property": ["r²SCAN DFPT Γ-point phonons, permittivity and Born charges with their ground state (11 atoms, 75 k-points, further k-points of its own for the field's response): 72 s on 4 vCPUs (Intel Xeon 6975P-C).", "r²SCAN DFPT Raman tensors and χ⁽²⁾ with their ground state (11 atoms, 36 k-points, 80-point k-mesh for the density and further k-points of its own for the field's response): 24 s on 16 vCPUs (AMD EPYC).", "Together these used 11 vCPU-minutes."]}}